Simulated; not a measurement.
{"formula": "LiCa4B3N6", "space_group": "Im-3m", "property": "lattice thermal conductivity", "of": {"temperature_K": 300}, "method": {"name": "the phonons' Boltzmann equation with three-phonon, four-phonon and isotope scattering, and wave-like tunnelling between branches, on forces from r²SCAN", "program": "The DFT code, phono3py 4.13 and FourPhonon 1.3, with our own scripts for the force constants and the isotopes' scattering", "known_error": "In our test of r²SCAN near 300 K on 44 crystals that are bonded in three dimensions, it lay typically 13% above single crystals' measured values and 50% above polycrystals', and one in ten was off by a factor of 2. Our tests used an earlier version of our scripts."}, "notes": ["The conductivity is a mean over directions, for the perfect lattice as it is at 0 K, whether or not that survives to this temperature.", "The force constants were fitted to the forces in 44 randomly displaced supercells, with Born charges found by perturbation theory with r²SCAN.", "The strongest bonds set the cubic forces' share, which says little of a loosely held atom.", "The carriers' medians are weighted by the heat that each mode carries, and that of the free path needn't be the product of the other two. These medians follow whichever modes still carry the heat, so more scattering can raise them.", "Branches are counted from the lowest at each wavevector.", "The phonons' mesh has 729 wavevectors, and a listed mode's share of the heat is that of all its equivalent wavevectors together. The modes nearest Γ also stand for the longer waves that the mesh misses, so their shares, and those of the lowest frequencies, depend on the mesh.", "Tunnelling between branches is in the conductivity, and is left out of the shares of the heat and of the medians.", "Wavevectors q are in the reciprocal axes of the conventional cell.", "The remaining notes are on the crystal's structure and ground state.", "The gap in r²SCAN is typically 20 to 30% too narrow, by our tests."], "values": {"conductivity_W_per_m_K": 4.8, "isotopically_pure_conductivity_W_per_m_K": 4.8, "conductivity_in_100_nm_grains_W_per_m_K": 4.0, "frequency_below_which_heat_is_carried_in_100_nm_grains_cm-1": {"50%": 122, "90%": 234}, "percent_of_heat_by_the_lowest_three_branches_in_100_nm_grains": 61, "lattice_thermal_diffusivity_mm2_per_s": 2.0, "isochoric_heat_capacity_MJ_per_m3_K": 2.34, "heat_carriers": {"median_free_path_nm": 11, "median_speed_km_per_s": 4.0, "median_lifetime_ps": 2.8, "percent_of_heat_capacity_that_carries_half_the_heat": 1.7}, "frequency_below_which_heat_is_carried_cm-1": {"50%": 108, "90%": 226}, "percent_of_heat_by_frequency_cm-1": {"0 to 50": 13, "50 to 100": 33, "100 to 150": 25, "150 to 200": 13, "200 to 250": 10, "250 to 300": 3, "over 300": 4}, "percent_of_heat_by_branch": {"1": 18, "2": 23, "3": 25, "4": 6, "5": 2, "6": 3, "7 to 42": 23}, "modes_that_carry_the_most_heat": [{"branch": 3, "at": "q = (1/9, 1/9, 0)", "equivalent_wavevectors": 12, "frequency_cm-1": 57, "speed_km_per_s": 7.5, "lifetime_ps": 9.8, "percent_of_heat": 8.7}, {"branch": 2, "at": "q = (1/9, 1/9, 0)", "equivalent_wavevectors": 12, "frequency_cm-1": 36, "speed_km_per_s": 4.8, "lifetime_ps": 19, "percent_of_heat": 6.9}, {"branch": 3, "at": "q = (2/9, 1/9, 1/9)", "equivalent_wavevectors": 24, "frequency_cm-1": 97, "speed_km_per_s": 7.2, "lifetime_ps": 3.8, "percent_of_heat": 4.5}, {"branch": 1, "at": "q = (1/9, 1/9, 0)", "equivalent_wavevectors": 12, "frequency_cm-1": 31, "speed_km_per_s": 4.1, "lifetime_ps": 15, "percent_of_heat": 3.9}, {"branch": 4, "at": "q = (1/3, 2/9, 1/9)", "equivalent_wavevectors": 48, "frequency_cm-1": 142, "speed_km_per_s": 6.2, "lifetime_ps": 2.6, "percent_of_heat": 3.9}, {"branch": 3, "at": "q = (1/3, 1/9, 0)", "equivalent_wavevectors": 24, "frequency_cm-1": 128, "speed_km_per_s": 7.2, "lifetime_ps": 2.9, "percent_of_heat": 3.0}, {"branch": 2, "at": "q = (2/9, 1/9, 1/9)", "equivalent_wavevectors": 24, "frequency_cm-1": 58, "speed_km_per_s": 4.4, "lifetime_ps": 6.0, "percent_of_heat": 2.7}, {"branch": 1, "at": "q = (2/9, 1/9, 1/9)", "equivalent_wavevectors": 24, "frequency_cm-1": 55, "speed_km_per_s": 4.2, "lifetime_ps": 6.5, "percent_of_heat": 2.6}], "heat_capacity_weighted_anharmonic_linewidth_percent_of_frequency": 2.4, "cubic_forces_at_classical_thermal_displacements_percent_of_harmonic": 16, "four_phonon_percent_of_heat_carrying_phonons_scattering": 13, "tunnelling_percent_of_conductivity": 9}, "structure": {"cell": {"a": 7.085}, "sites": [["Li", "2a", 0, 0, 0], ["Ca", "8c", 0.25, 0.25, 0.25], ["B", "6b", 0, 0.5, 0.5], ["N", "12e", 0.312, 0, 0]], "relaxed_in": "r²SCAN", "starting_structure": "a measured one from the Crystallography Open Database"}, "ground_state": {"method": "r²SCAN", "program": "dft", "energy_above_hull_meV_per_atom": 0, "magnetic_order": "none"}, "notes_on_the_results": {"notes": ["The isotopes' scattering is by Tamura's formula, with each atom's density of modes from our own sum over 23,809 wavevectors, in place of phono3py's widths. The Boltzmann equation's time includes two further solutions that were made as checks.", "The conductivity would be 17% higher without four-phonon scattering, and 1% higher in the relaxation-time approximation.", "Our own correction for the longest sound waves, which phono3py's mesh samples poorly, gives 10% of the conductivity.", "The grains' walls are taken to scatter every phonon. The conductivity in grains includes 0.45 W/(m K) of tunnelling, which was calculated again with the walls' scattering added to the modes' widths.", "Tunnelling isn't calculated again for the mean values without four-phonon scattering and with one isotope of each element, but is held at 0.45 W/(m K).", "By the fitted force constants, the lowest optical mode at Γ is 141 cm⁻¹, with 100% of its kinetic energy on Ca; and the lowest mode of the waves that double the cell, at H, is 85 cm⁻¹, with 64% of its kinetic energy on Ca and 36% on N. A mode can be low because its atoms are heavy, so these shares needn't show which atom is held most loosely.", "A separate calculation of its harmonic spectrum, by frozen waves, found no imaginary mode at its own wavevectors."]}, "run_times": {"this_property": ["Drawing of randomly displaced supercells: 1 s on 4 vCPUs (Intel Xeon).", "r²SCAN single point, 42 runs: from 9 s (56 atoms, 2 k-points) to 21 s (70 atoms, 4 k-points) on 4 vCPUs (AMD EPYC), summing to 11 min.", "r²SCAN single point, 6 runs: from 8 s (56 atoms, 2×2×2 k-mesh) to 11 s (70 atoms, 9 k-points) on 16 vCPUs (AMD EPYC), summing to 55 s.", "r²SCAN DFPT permittivity and Born charges with their ground state (14 atoms, 4×4×4 k-mesh, further k-points of its own for the field's response): 17 s on 4 vCPUs (AMD EPYC).", "phono3py and FourPhonon, phonon Boltzmann transport with three-phonon scattering and randomly sampled four-phonon processes, after a fit of force constants to given forces (14 atoms, 729 three-phonon q-points): 2.4 min on 16 vCPUs (AMD EPYC).", "Together these used 1.7 vCPU-hours."]}}